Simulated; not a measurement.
{"formula": "Sr4Nb3VO12", "space_group": "Im-3m", "property": "core-level binding energy in X-ray photoemission", "of": {"line": "O 1s"}, "method": {"name": "r²SCAN+U (U = 1 eV on V) without the valence electrons' spin–orbit coupling, with a core electron lifted to the Fermi level on one atom in a supercell of 40 atoms, and the valence electrons relaxed (ΔSCF)", "program": "dft", "known_error": "We have set no line with a U against a measurement. Without one, r²SCAN's own energies in crystals with a gap were usually too high, by up to 1.3 eV for a 1s line and 3.8 for others."}, "notes": ["The spins were started in the crystal's antiferromagnetic order.", "The sites of O are numbered as the structure lists them, and a value without a site is the mean over its atoms.", "The energies are the calculation's own, with no measured line to set their scale. In the supercell, the DFT code's search for a lower state of the electrons was off. Satellites, vibrations and surfaces are left out.", "The remaining notes are on the crystal's structure and ground state.", "r²SCAN+U can choose the wrong magnetic order, or give one to a crystal that really has none."], "caution": "Some of these results are doubtful; see the notes after them.", "structure": {"cell": {"a": 8.025}, "sites": [["Sr", "8c", 0.25, 0.25, 0.25], ["Nb", "6b", 0, 0.5, 0.5], ["V", "2a", 0, 0, 0], ["O", "12d", 0.25, 0, 0.5], ["O", "12e", 0.2548, 0, 0]], "relaxed_in": "r²SCAN+U (U = 1 eV on V)", "starting_structure": "a calculated one from the Alexandria database"}, "values": {"binding_energy_from_the_fermi_level_eV": 530.69, "binding_energy_from_the_fermi_level_by_site_eV": {"O1": 531.0, "O2": 530.38}, "counted_from": "the Fermi level"}, "ground_state": {"method": "r²SCAN+U", "program": "dft", "energy_above_hull_meV_per_atom": 0, "magnetic_order": "antiferromagnetic", "kind_of_order_is_decided_in_this_method": false}, "notes_on_the_results": {"notes": ["A magnetic oxide or halide that has no gap here may be a false metal, whose orbitals can rearrange throughout the supercell once the hole lowers the symmetry, and so make the hole too cheap. A cell of 80 atoms gives the same cost within 0.1 eV, which shows no sign of such a rearrangement. It doesn't tell whether the real crystal has a gap.", "The DFT code warns that with the hole at O2 the electrons may not have ended in the intended state or in the lowest, so that energy is less sure.", "The remaining notes are on the crystal's structure and ground state.", "The magnetic order is undecided, since the lowest states are too close to rank with confidence.", "The V ions lie on a symmetry axis and, by a rough count from the net moment, may have their d level partly filled. Uniform strains that split it led to no clearly lower state, but no run started from a Jahn–Teller distortion that alternates from ion to ion. So r²SCAN+U could have missed a gap that needs such a distortion, or an order of the orbitals or charges.", "The crystal comes out as a metal with its U, which suits insulators: a U favours moments, and an order of charges or orbitals that would open a gap can be missed."]}, "run_times": {"this_property": ["r²SCAN+U single point (40 atoms, 54 k-points, spin-polarised): 20 s on 16 vCPUs (Intel Xeon).", "r²SCAN+U ΔSCF core-level binding energy from a ground state and a core-hole run, 4 runs (spin-polarised): from 2.6 min (40 atoms, 54 k-points) to 7.7 min (80 atoms, 3×3×3 k-mesh) on 16 vCPUs (Intel Xeon), summing to 20 min.", "r²SCAN single point (40 atoms, 54 k-points, spin-polarised): 27 s on 16 vCPUs (Intel Xeon).", "r²SCAN ΔSCF core-level binding energy from a ground state and a core-hole run, 2 runs (40 atoms, 54 k-points, spin-polarised): 2.4 to 3.0 min each on 16 vCPUs (Intel Xeon).", "Together these used 7.0 vCPU-hours."]}}